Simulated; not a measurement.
{"subject": "Diffusion of one Au adatom at an A step (with a square microfacet) of Ti(0001)", "series": ["Adatoms at an A step (with a square microfacet) of Ti(0001), in which the adatom changes", "Au adatoms at an A step (with a square microfacet) of metals' close-packed faces, in which the substrate's metal changes"], "substrate": "The cell has Ti₁₀₈ and one adatom, in 8.70 × 20.62 Å at 90°, and is 25.1 Å high. It was cut from the hcp crystal (a = 2.901 Å in PBEsol, and r²SCAN+rVV10's c/a of 1.580), with close-packed rows along x, and its lowest 54 atoms are held. The slab is the vicinal (1 0 -1 8) face, whose straight steps have no kinks and lie only four or five rows apart. In PBEsol the slab's moments of over 0.3 μB are of both signs. The clean slab was relaxed in each semilocal method, also from one random shake, which found nothing lower by over 0.02 eV. No other reconstruction was tried, whatever the real face does.", "method": {"PBEsol": "Plane-wave PAW in the DFT code, with a cutoff of 420 eV (the middle of a smooth one), 4 × 2 k-points shifted off Γ, Gaussian smearing of 0.15 eV extrapolated to zero, and a dipole correction. Spin is collinear, with a free moment. Each site and saddle is converged to 0.03 eV/Å on DFT's own forces, and each saddle's DFT curvature along its path is negative or nearly zero, unless a doubt says otherwise. Forces had an SCF tolerance of 1e-6 eV an atom, which is looser than the default. Each energy had the default, and the program's search for lower electronic states. In a magnetic slab that search keeps the order of the slab's moments.", "r²SCAN+rVV10": "Converged in the same way at its own lattice constant (+0.9%), with a cutoff of 450 eV. PBEsol's points didn't give its barriers, so it had a search of its own, from those paths.", "RPBE": "Converged in the same way at its own lattice constant (+2.3%), with a cutoff of 420 eV. Its points began at PBEsol's, and it had no search of its own for other sites or paths.", "search": "The learned potential PET-MAD-S v1.6.0, corrected to this case's 42 PBEsol points, proposed the structures. From 20 unlike places it found 7 sites and traced 6 paths between sites, and 5 exchanges with one surface atom, of which DFT followed the lowest if it came within about 0.6 eV of the hops. Every energy here is DFT's, but which sites a saddle joins, and the stability of each point in other directions, rest on that corrected potential.", "left_out": "The energies have no zero-point or thermal part, and no spin–orbit coupling. The cell is neutral, and the surface has no defects but those named."}, "known_errors": ["Against 5 measured barriers along steps, r²SCAN+rVV10's median error is 35% (0.27 eV), and against 10 measured Ehrlich–Schwoebel barriers it is 0.15 eV (120% of their mean size), with 0.68 eV the worst. PBEsol's are 39% and 136%, and RPBE's 30% and 98%. Always guessing the median measured value would err by 18% and 0.05 eV (44%), so both miss our marks. It was noticed afterwards that one measured descent probably counts from a trap at the step's brink. Counted so, r²SCAN+rVV10's median error falls to 0.10 eV (85%), which still misses. Real steps have kinks, at which descent can be easier. On flat faces, mostly of metals, r²SCAN+rVV10's barriers have a median error of 26% against 87 measurements, which misses our mark of 20%.", "Against 26 measured adsorption energies of metal atoms, nearly all on metals, r²SCAN+rVV10's median error is 26% (0.53 eV; always guessing the measured median gives 15%), and it binds too strongly in 21. That misses our mark of 10%.", "A harder search from other starts, begun on another potential, was made for 7 random cases of this sort (1 slower one had not ended, and may do worse). It changed none of 27 barriers by over 0.03 eV, and 1 more had a value in only one of the searches. Rearranged structures are only met by chance, and it met one over 0.1 eV below the usual search's lowest in none of those cases.", "In 4 random cases at steps, one more layer with a finer k-mesh and more vacuum changed barriers by a mean of 0.02 eV (4% of their mean size) and at most 0.05 eV, and adsorption energies by a mean of 0.01 eV (1% or less of their mean size) and at most 0.01 eV. It changed one case's Ehrlich–Schwoebel barriers by more, from +0.09 to -0.06 eV by a hop, and from -0.07 to -0.16 by exchange. Wider terraces weren't tried. "], "meanings": "An adsorption energy is from the clean slab and the free atom, and is negative where the atom binds. The terrace's hop runs along the step, between the first and second rows behind the edge's own. A barrier for descending counts from the lowest site at the brink, or from the terrace's if the brink has none. An Ehrlich–Schwoebel barrier is the descent's saddle less that of the terrace's hop. In an exchange the adatom takes the place of an atom of the edge, and pushes it out to the step's foot. Exchange on the terrace and along the foot isn't covered, though on some (100) faces it is the terrace's easier move.", "energies_eV": {"barrier for hopping on the terrace": {"PBEsol": 0.14, "r²SCAN+rVV10": 0.088, "RPBE": 0.109}, "barrier for hopping along the step's foot": {"PBEsol": 0.287, "r²SCAN+rVV10": 0.291, "RPBE": 0.26}, "barrier for descending by a hop": {"PBEsol": 0.641, "r²SCAN+rVV10": 0.528, "RPBE": 0.394}, "Ehrlich–Schwoebel barrier, by a hop": {"PBEsol": 0.688, "r²SCAN+rVV10": 0.484, "RPBE": 0.374}, "barrier for descending by exchange": {"PBEsol": 0.275, "r²SCAN+rVV10": 0.23, "RPBE": 0.502}, "Ehrlich–Schwoebel barrier, by exchange": {"PBEsol": 0.321, "r²SCAN+rVV10": 0.186, "RPBE": 0.481}, "energy at the step's foot, from the terrace": {"PBEsol": -0.375, "r²SCAN+rVV10": -0.63, "RPBE": -0.333}, "adsorption energy at the step's foot": {"PBEsol": -5.11, "r²SCAN+rVV10": -5.138, "RPBE": -4.045}}, "agreement_between_methods": ["The barrier for hopping along the step's foot spans 0.031 eV among these 3 methods, or 11% of their mean size.", "The adsorption energy at the step's foot spans 1.093 eV among these 3 methods, or 23% of their mean size.", "Of descent by a hop and descent by exchange, descent by a hop is lower in RPBE, while descent by exchange is lower in PBEsol and r²SCAN+rVV10.", "They agree on the sign of each energy that more than one of them gives."], "rates_per_second": {"about": "At 25, 100, 250 and 400 °C, for crossing one copy of that saddle from the site that its barrier counts from, by transition-state theory with no tunnelling or recrossing. Every method takes PBEsol's prefactors, which treat the adatom alone, on a held slab, as a quantum harmonic oscillator. The prefactors haven't been checked against measurements, and an error of 0.1 eV in a barrier changes a rate 49-fold at 25 °C and 5.6-fold at 400 °C.", "hopping on the terrace": {"prefactor": "1.6e12, 1.6e12, 1.6e12, 1.6e12 (from vibrations of 1.6, 1.7 and 3.3 THz at the site, and 1.8 and 3.2 THz across the saddle)", "note": "The barrier is under 3 kT from 100 °C in r²SCAN+rVV10, and from 250 °C in RPBE, and from 400 °C in PBEsol. The motion is then no longer by separate hops, and the rate is only a scale.", "PBEsol": "6.7e9, 2.0e10, 7.0e10, 1.4e11", "r²SCAN+rVV10": "5.1e10, 1.0e11, 2.2e11, 3.4e11", "RPBE": "2.3e10, 5.3e10, 1.4e11, 2.4e11", "fastest_over_slowest": "7.6, 5, 3.2, 2.5"}, "hopping along the step's foot": {"prefactor": "1.6e12, 1.6e12, 1.6e12, 1.6e12 (from vibrations of 1.8, 2.0 and 2.8 THz at the site, and 2.0 and 3.1 THz across the saddle)", "PBEsol": "2.3e7, 2.2e8, 2.8e9, 1.2e10", "r²SCAN+rVV10": "2.0e7, 1.9e8, 2.6e9, 1.1e10", "RPBE": "6.6e7, 5.0e8, 5.1e9, 1.8e10", "fastest_over_slowest": "3.3, 2.6, 2, 1.7"}, "descending by a hop": {"prefactor": "1.4e12, 1.4e12, 1.4e12, 1.4e12 (from vibrations of 1.5, 1.7 and 3.3 THz at the site, and 1.9 and 3.2 THz across the saddle)", "PBEsol": "2.1e1, 3.1e3, 9.5e5, 2.3e7", "r²SCAN+rVV10": "1.7e3, 1.1e5, 1.2e7, 1.6e8", "RPBE": "3.1e5, 6.8e6, 2.3e8, 1.6e9", "fastest_over_slowest": "1.5e4, 2.2e3, 2.4e2, 71"}, "descending by exchange": {"prefactor": "1.6e12, 1.6e12, 1.6e12, 1.6e12 (assumed to be that for hopping on the terrace, so these rates may be tenfold off or more)", "PBEsol": "3.5e7, 3.0e8, 3.5e9, 1.4e10", "r²SCAN+rVV10": "2.0e8, 1.2e9, 9.5e9, 3.0e10", "RPBE": "5.1e3, 2.6e5, 2.3e7, 2.7e8", "fastest_over_slowest": "4.0e4, 4.7e3, 4.2e2, 1.1e2"}}, "sites_and_saddles_in_PBEsol": {"terrace site": {"nearest_neighbours_A": "2 Ti at 2.60, 1 Ti at 2.61", "distance_beyond_the_edge's_row_A": -4.07, "height_over_the_edge's_row_A": 2.02, "most_displaced_atom_of_the_slab": "Ti, by 0.05 Å", "adatom's_Hirshfeld_moment_muB_along_the_top_layer's": 0.0, "change_in_the_work_function_eV": -0.02, "atoms_around_the_adatom_A": "Au 0.00 0.00 0.00; Ti -1.49 -0.49 -2.07; Ti 1.50 -0.49 -2.07; Ti 0.00 2.13 -1.51; Ti -2.88 2.10 -1.46; Ti 2.89 2.10 -1.46; Ti 0.00 -2.98 -2.48"}, "saddle on the terrace": {"energy_over_the_terrace_site_eV": 0.14, "nearest_neighbours_A": "1 Ti at 2.57, 1 Ti at 2.64, 1 Ti at 2.65", "distance_beyond_the_edge's_row_A": -3.43, "height_over_the_edge's_row_A": 2.04, "most_displaced_atom_of_the_slab": "Ti, by 0.10 Å", "adatom's_Hirshfeld_moment_muB_along_the_top_layer's": 0.0, "change_in_the_work_function_eV": 0.0, "adatom's_rough_share_of_the_motion_along_the_path": 0.68, "atoms_around_the_adatom_A": "Au 0.00 0.00 0.00; Ti -0.02 -1.16 -2.29; Ti 1.43 1.50 -1.64; Ti -1.46 1.49 -1.64; Ti 2.88 -1.12 -2.17; Ti -2.92 -1.12 -2.17; Ti -0.01 3.80 -1.22; Ti -0.01 1.04 -3.96"}, "site at the brink": {"energy_over_the_terrace_site_eV": 0.187, "nearest_neighbours_A": "1 Ti at 2.59, 1 Ti at 2.60, 1 Ti at 2.61", "distance_beyond_the_edge's_row_A": -1.49, "height_over_the_edge's_row_A": 1.99, "most_displaced_atom_of_the_slab": "Ti, by 0.14 Å", "adatom's_Hirshfeld_moment_muB_along_the_top_layer's": 0.0, "change_in_the_work_function_eV": 0.03, "atoms_around_the_adatom_A": "Au 0.00 0.00 0.00; Ti -0.02 2.03 -1.60; Ti 1.47 -0.47 -2.09; Ti -1.51 -0.47 -2.08; Ti 2.88 1.86 -1.55; Ti -2.93 1.86 -1.56; Ti -0.02 -3.01 -2.54"}, "saddle of the descent by a hop": {"energy_over_the_terrace_site_eV": 0.828, "nearest_neighbours_A": "2 Ti at 2.56", "distance_beyond_the_edge's_row_A": 1.29, "height_over_the_edge's_row_A": 1.68, "most_displaced_atom_of_the_slab": "Ti, by 0.05 Å", "adatom's_Hirshfeld_moment_muB_along_the_top_layer's": 0.0, "change_in_the_work_function_eV": 0.11, "adatom's_rough_share_of_the_motion_along_the_path": 0.96, "atoms_around_the_adatom_A": "Au 0.00 0.00 0.00; Ti 1.45 -0.87 -1.92; Ti -1.47 -0.86 -1.91; Ti -0.01 -3.20 -2.34; Ti 1.44 1.29 -3.64; Ti -1.47 1.29 -3.64"}, "saddle of the descent by exchange": {"energy_over_the_terrace_site_eV": 0.462, "nearest_neighbours_A": "1 Ti at 2.58, 2 Ti at 2.66, 1 Ti at 2.93", "distance_beyond_the_edge's_row_A": -0.6, "height_over_the_edge's_row_A": 1.26, "most_displaced_atom_of_the_slab": "Ti, by 1.44 Å, with its neighbours 1 Ti at 2.28 Å", "adatom's_Hirshfeld_moment_muB_along_the_top_layer's": 0.0, "change_in_the_work_function_eV": 0.1, "adatom's_rough_share_of_the_motion_along_the_path": 0.39, "atoms_around_the_adatom_A": "Au 0.00 0.00 0.00; Ti -0.54 2.25 -1.15; Ti -1.53 -1.48 -1.59; Ti 1.40 -1.55 -1.65; Ti 2.67 0.77 -0.95; Ti -3.06 0.85 -0.97; Ti 1.22 0.66 -3.20; Ti -1.61 0.63 -3.26"}, "site at the step's foot": {"energy_over_the_terrace_site_eV": -0.375, "nearest_neighbours_A": "2 Ti at 2.65, 2 Ti at 2.77, 1 Ti at 2.81", "distance_beyond_the_edge's_row_A": 2.39, "height_over_the_edge's_row_A": -0.08, "most_displaced_atom_of_the_slab": "Ti, by 0.05 Å", "adatom's_Hirshfeld_moment_muB_along_the_top_layer's": 0.02, "change_in_the_work_function_eV": 0.07, "atoms_around_the_adatom_A": "Au 0.00 0.00 0.00; Ti 1.49 -0.18 -2.19; Ti -1.49 -0.18 -2.19; Ti 1.45 -2.33 -0.42; Ti -1.45 -2.33 -0.42; Ti 0.00 2.33 -1.57; Ti 0.00 -2.61 -2.71; Ti 2.90 2.30 -1.56; Ti -2.90 2.30 -1.56"}, "saddle along the step's foot": {"energy_over_the_terrace_site_eV": -0.087, "nearest_neighbours_A": "1 Ti at 2.53, 1 Ti at 2.65, 1 Ti at 2.85, 1 Ti at 2.87", "distance_beyond_the_edge's_row_A": 3.0, "height_over_the_edge's_row_A": -0.23, "most_displaced_atom_of_the_slab": "Ti, by 0.20 Å", "adatom's_Hirshfeld_moment_muB_along_the_top_layer's": 0.0, "change_in_the_work_function_eV": 0.06, "adatom's_rough_share_of_the_motion_along_the_path": 0.83, "atoms_around_the_adatom_A": "Au 0.00 0.00 0.00; Ti -0.45 -0.85 -2.34; Ti 1.13 1.78 -1.61; Ti -1.78 1.66 -1.49; Ti -0.37 -2.81 -0.45; Ti 2.42 -0.80 -2.02; Ti 2.49 -3.00 -0.39; Ti -3.31 -0.81 -2.12"}}, "clean_surface": {"work_function_eV": {"PBEsol": 4.03, "r²SCAN+rVV10": 3.87, "RPBE": 3.72}, "largest_Hirshfeld_moment_of_an_atom_muB": {"PBEsol": 0.54, "r²SCAN+rVV10": 1.8, "RPBE": 1.23}}, "free_atom": {"moment_muB": {"PBEsol": 1.0, "r²SCAN+rVV10": 1.0, "RPBE": 1.0}}, "run_times": ["r²SCAN+rVV10 relaxation of a bulk metal in the DFT code (2 atoms): 12 s on 8 vCPUs (AMD EPYC).", "r²SCAN+rVV10 relaxation of a clean slab (108 atoms): 258 s on one H100.", "PBEsol relaxation of a bulk metal in the DFT code (2 atoms): 9 s on 8 vCPUs (AMD EPYC).", "PBEsol relaxation of a clean slab (108 atoms): 36 s on one H100.", "PBEsol relaxation of a clean slab (108 atoms): 3,318 s on 16 vCPUs (Intel Xeon 6975P-C).", "search for sites and paths on the learned potential PET-MAD-S v1.6.0 (109 atoms): 768 s on 8 vCPUs (AMD EPYC).", "PBEsol single points that steer the search in the DFT code, 10 runs (109 atoms): 34 to 81 s each on one H100.", "search for sites and paths on the learned potential PET-MAD-S v1.6.0, corrected to the DFT points so far, 5 runs (109 atoms): 547 to 2,188 s each on 8 vCPUs (AMD EPYC, Intel Xeon).", "PBEsol points that settle a minimum, and its search for lower states, in the DFT code, 5 runs (109 atoms): 85 to 133 s each on one H100.", "PBEsol points that settle a saddle, and its search for lower states, in the DFT code, 4 runs (109 atoms): 90 to 151 s each on one H100.", "PBEsol single point of a clean slab, with the search for lower states, in the DFT code (108 atoms): 70 s on one H100.", "PBEsol states of a free atom in the DFT code (1 atoms): 10 s on 8 vCPUs (AMD EPYC).", "PBEsol single points for the adatom's vibrations in the DFT code, 6 runs (109 atoms): 62 to 72 s each on one H100.", "r²SCAN+rVV10 single point of a clean slab, with the search for lower states, in the DFT code (108 atoms): 91 s on one H100.", "r²SCAN+rVV10 states of a free atom in the DFT code (1 atoms): 21 s on 8 vCPUs (AMD EPYC).", "r²SCAN+rVV10 points that settle a minimum, and its search for lower states, in the DFT code, 8 runs (109 atoms): 73 to 107 s each on one H100.", "r²SCAN+rVV10 points that settle a saddle, and its search for lower states, in the DFT code, 11 runs (109 atoms): 94 to 169 s each on one H100.", "r²SCAN+rVV10 single points that steer the search in the DFT code, 16 runs (109 atoms): 21 to 57 s each on one H100.", "search for sites and paths on the learned potential PET-MAD-S v1.6.0, corrected to the DFT points so far, 4 runs (109 atoms): 452 to 872 s each on 16 vCPUs (AMD EPYC, Intel Xeon).", "RPBE relaxation of a bulk metal in the DFT code (2 atoms): 9 s on 8 vCPUs (AMD EPYC).", "RPBE relaxation of a clean slab, 2 runs (108 atoms): 24 to 63 s each on one H100.", "RPBE single point of a clean slab, with the search for lower states, in the DFT code (108 atoms): 40 s on one H100.", "RPBE states of a free atom in the DFT code (1 atoms): 9 s on 8 vCPUs (AMD EPYC).", "RPBE points that settle a minimum, and its search for lower states, in the DFT code, 3 runs (109 atoms): 58 to 72 s each on one H100.", "RPBE points that settle a saddle, and its search for lower states, in the DFT code, 4 runs (109 atoms): 68 to 124 s each on one H100."]}